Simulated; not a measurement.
{"property": "XPS core-level shifts at a defect", "host": "Hf₀.₅Zr₀.₅O₂ in hafnia's polar orthorhombic form, with Hf and Zr in alternate (001) planes", "formula": "HfZrO4", "space_group": "Pc", "defect": "Ta on a site of Hf next to Y on a site of Hf", "symbol": "Ta_Hf–Y_Hf(0)", "charge": 0, "series": ["Core-level shifts of Y in Hf₀.₅Zr₀.₅O₂ in hafnia's polar orthorhombic form, with Hf and Zr in alternate (001) planes", "Core-level shifts of Ta in Hf₀.₅Zr₀.₅O₂ in hafnia's polar orthorhombic form, with Hf and Zr in alternate (001) planes", "Core-level shifts of the host's atoms around a guest on a site of Hf next to Y on a site of Hf in Hf₀.₅Zr₀.₅O₂ in hafnia's polar orthorhombic form, with Hf and Zr in alternate (001) planes"], "method": "Every value is calculated by DFT, and not measured, in the plane-wave PAW program VASP 6.6.1. The cell has 144 sites, on a lattice from r²SCAN in our DFT code, with one mean-value k-point, a cutoff of 410 eV and the PAW files Hf_sv_GW, O, Ta_pv, Y_sv and Zr_sv. The start is the lowest state of this charge in an earlier search of many sites, shapes and spins, in r²SCAN and HSE06. Its relaxation is in the meta-GGA r²SCAN, as a closed shell. That state's bonds, charges and core levels are used to choose at most three atoms, within 5.5 Å of the defect. On that structure, r²SCAN, the screened hybrid HSE06 and the GGA PBEsol give each one's binding energy as the difference of two total energies (ΔSCF), without and with a whole core hole. Its electron leaves the cell, the valence electrons relax, and the atoms and the other core electrons are held. The hole has no spin, and there is no spin–orbit coupling. Such an energy holds a constant of the PAW file, so only its shift is given, from a reference in the same supercell. Our own code aligns each cell with the perfect one by its far atoms' core levels, and takes out the potential of a charged defect's images, as Kumagai and Oba's point charges (Phys. Rev. B 89, 195205) in the crystal's calculated static permittivity. Bader charges are from critic2, with the smooth valence density summed in the whole density's basins, so they can differ from all-electron ones. The warm-ups start from neutral atoms' density, which in a charged cell draws a harmless warning from VASP's mixer (BRMIX).", "definitions": "A positive shift is to a higher binding energy. It's that between two peaks of one sample, with one Fermi level, in the limit of few defects. A defect that moves the Fermi level also moves all the peaks together, which isn't counted. A charged defect's own potential is counted, with no screening by free carriers or by a nearby defect of the other sign. The initial-state part is from the Kohn–Sham core level in the ground state, and the screening part is the rest, which is negative where the electrons screen the hole better than at the reference. The final state is the one that an SCF with a closed shell reached, and there are no satellites, widths or intensities. Few atoms lie beside a dilute defect, so a shift doesn't show that its peak could be seen. A small v is a vacancy.", "lab_check": "This method missed its lab check, whose mark was a mean miss of 25%. On 36 shifts of a host's atom with one or two known bonds changed, r²SCAN's mean miss was 0.63 eV, or 56% of the measured shifts' mean size (59% in HSE06 and 52% in PBEsol). Of the 34 that were measured at 0.3 eV or more, it gave 33 the right sign and 1 almost no shift, but it gave the smaller shift of Si–H in silicon the wrong sign. All are lines of O, C, Si, Ge or As, so no metal's line was checked, and none was measured at a lone defect in a bulk crystal. They are of the same bond at a surface, at an interface or in a film, where its strain, screening and charge differ. Our shift was too large in 13 of the 14 where our defect was charged (mostly O–H), and too small in 15 of the 22 where it was neutral. On 6 shifts between two forms of a guest, mostly in heavily doped or implanted samples, r²SCAN's mean miss was 2.55 eV (89%), with every sign right. Most of that miss is from two shifts in SiO₂ between forms of opposite charge, which it made about 2.5 times too large.", "known_error": "In our tests in r²SCAN, a cell about twice as large moved 35 shifts at 16 charged defects by a mean 0.02 eV (1.5% of their mean size) and at most 0.08, and 12 shifts at 6 neutral ones by a mean 0.04 eV (6%) and at most 0.15, at a deep defect in silicon. A cutoff of 600 eV with harder PAW files for the light elements moved 20 shifts by a mean 0.01 eV (0.7%). Like atoms' core levels in the perfect cells differ by up to 0.04 eV, and mostly by under 0.01, so a shift of under 0.1 eV means little. Searching 61 defects again, with three times the random moves, found a lower state at 7 of their 183 stable charges (4%).", "notes": ["In our test on one pair of gas molecules, the frozen core of this PAW file for Ta made the Ta 4f shift 16% larger than all-electron ΔSCF's in PySCF."], "lines": [{"line": "Y 3d", "atom": "Y1", "which": "the defect's own Y", "neighbours_in_r²SCAN": "7 O at 2.15 to 2.35 Å", "Bader_charge_in_r²SCAN_e": 2.24, "against": "the line of Y_Hf(-1) in the same crystal", "shift_eV": {"r²SCAN": 0.23, "HSE06": 0.24, "PBEsol": 0.22}, "agreement_between_methods": "The three methods agree on the sign. They span 0.02 eV, or 9% of their mean size.", "parts_in_r²SCAN_eV": {"initial_state": 0.23, "screening": 0.0}, "alignment_and_images_included_in_r²SCAN_eV": 0.09, "reference_sites_in_r²SCAN": [{"neighbours": "7 O at 2.16 to 2.35 Å", "Bader_charge_e": 2.24}]}, {"line": "Ta 4f", "atom": "Ta2", "which": "the defect's own Ta", "neighbours_in_r²SCAN": "7 O at 1.89 to 2.22 Å", "Bader_charge_in_r²SCAN_e": 2.93, "against": "the line of Ta_Hf(+1) in the same crystal", "shift_eV": {"r²SCAN": -0.21, "HSE06": -0.22, "PBEsol": -0.2}, "agreement_between_methods": "The three methods agree on the sign. They span 0.02 eV, or 10% of their mean size.", "parts_in_r²SCAN_eV": {"initial_state": -0.23, "screening": 0.02}, "alignment_and_images_included_in_r²SCAN_eV": -0.18, "reference_sites_in_r²SCAN": [{"neighbours": "7 O at 1.93 to 2.21 Å", "Bader_charge_e": 2.94}]}, {"line": "O 1s", "atom": "O3", "which": "the O whose bonds the defect changes most, or one of several such, which is on or near a site of its own, 1.9 Å from the nearest part of the defect", "neighbours_in_r²SCAN": "1 Ta at 1.89 Å, 1 Zr at 2.24 Å and 1 Y at 2.33 Å", "Bader_charge_in_r²SCAN_e": -1.25, "against": "the line of O on the same kind of site in the perfect crystal", "shift_eV": {"r²SCAN": 0.35, "HSE06": 0.36, "PBEsol": 0.33}, "shift_from_the_mean_line_of_all_its_sites_eV": {"r²SCAN": 0.13, "HSE06": 0.12, "PBEsol": 0.1}, "agreement_between_methods": "The three methods agree on the sign. They span 0.03 eV, or 9% of their mean size.", "parts_in_r²SCAN_eV": {"initial_state": 0.47, "screening": -0.12}, "alignment_and_images_included_in_r²SCAN_eV": -0.1, "reference_sites_in_r²SCAN": [{"share": 0.25, "neighbours": "2 Hf at 2.12 to 2.24 Å and 2 Zr at 2.15 to 2.26 Å", "Bader_charge_e": -1.34, "shift_from_the_mean_eV": 0.21}, {"share": 0.25, "neighbours": "2 Hf at 2.13 to 2.25 Å and 2 Zr at 2.13 to 2.26 Å", "Bader_charge_e": -1.34, "shift_from_the_mean_eV": 0.23}, {"is_this_atom's": true, "share": 0.25, "neighbours": "2 Hf at 2.04 to 2.13 Å and 1 Zr at 2.17 Å", "Bader_charge_e": -1.32, "shift_from_the_mean_eV": -0.22}, {"share": 0.25, "neighbours": "2 Zr at 2.04 to 2.16 Å and 1 Hf at 2.13 Å", "Bader_charge_e": -1.32, "shift_from_the_mean_eV": -0.22}]}], "structure_in_r²SCAN": {"shape": "One Y lies on a 7-fold site of Hf, with 7 O at 2.15 to 2.35 Å. One Ta lies on a 7-fold site of Hf, with 7 O at 1.89 to 2.22 Å. Those two atoms are 3.80 Å apart.", "largest_force_eV_per_Å": 0.02, "triplet_above_the_closed_shell_at_this_structure_and_k_point_eV": 4.46, "nearest_and_most_shifted_atoms": {"columns": "atom, x, y and z (Å from the defect's middle), Bader charge (e), and initial-state shift (eV; O 1s, Ta 4f and Y 3d) from its own site in the perfect crystal, or for one of the defect's own atoms from its reference", "rows": ["Y1 -1.351 1.337 0.025 +2.24 +0.23", "Ta2 1.351 -1.337 -0.024 +2.93 -0.23", "O3 0.535 0.203 -0.749 -1.25 +0.47", "O4 2.328 -2.645 -1.234 -1.30 +0.42", "O5 1.830 -0.360 1.698 -1.29 +0.29", "O6 0.014 -2.284 1.205 -1.31 +0.33", "O7 3.076 -0.374 -0.664 -1.30 +0.25", "O8 -2.247 -0.432 -0.814 -1.34 -0.31", "O9 -2.758 2.429 1.328 -1.35 -0.24", "O10 2.588 -2.687 1.234 -1.33 +0.15", "O11 -0.223 -2.311 -1.258 -1.33 +0.09", "O12 -0.740 0.358 1.975 -1.33 -0.22", "O13 -0.159 2.755 -1.307 -1.36 -0.20", "O14 -2.950 2.425 -1.300 -1.35 -0.16", "O15 -0.010 2.770 1.314 -1.34 -0.19", "O16 -3.386 -0.299 1.754 -1.33 +0.02"]}, "references": {"Ta_Hf(+1)": "One Ta lies on a 7-fold site of Hf, with 7 O at 1.93 to 2.21 Å.", "Y_Hf(-1)": "One Y lies on a 7-fold site of Hf, with 7 O at 2.16 to 2.35 Å."}, "primitive_cell_Å": ["0.0000 5.0511 0.0000", "-0.0077 0.0000 5.0781", "5.2654 0.0000 -0.0080"], "supercell_matrix": [[-2, 1, -1], [1, -2, -1], [-1, -2, 1]], "nearest_image_Å": 12.5}, "run_times": ["r²SCAN relaxation in VASP, with core levels and a triplet's single point, 3 runs (144 atoms): 928 to 1,105 s each on 16 vCPUs (AMD EPYC, Intel Xeon).", "r²SCAN relaxation of the perfect cell in VASP, with core levels (144 atoms): 748 s on 16 vCPUs (AMD EPYC).", "r²SCAN single point in VASP, and its Bader charges in critic2, 4 runs (144 atoms): 177 to 361 s each on 16 vCPUs (AMD EPYC, Intel Xeon).", "r²SCAN single points without a core hole and with each, in VASP, from a semilocal warm-up, 4 runs (144 atoms): 476 to 1,231 s each on 16 vCPUs (AMD EPYC).", "HSE06 single point without a core hole, in VASP, from a semilocal warm-up, 4 runs (144 atoms): 1,276 to 1,662 s each on 16 vCPUs (AMD EPYC, Intel Xeon).", "HSE06 single point with a core hole, in VASP, from a semilocal warm-up, 9 runs (144 atoms): 953 to 1,886 s each on 16 vCPUs (AMD EPYC, Intel Xeon).", "PBEsol single points without a core hole and with each, in VASP, from a semilocal warm-up, 4 runs (144 atoms): 362 to 832 s each on 16 vCPUs (AMD EPYC, Intel Xeon).", "PBEsol single point without a core hole, in VASP, from a semilocal warm-up (144 atoms): 122 s on 16 vCPUs (AMD EPYC)."]}